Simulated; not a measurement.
{"material": "amorphous SiO₂/largely crystalline HfO₂ with an oxide layer of 75% Be and 25% Ce", "family": "dipole layers between amorphous silica and largely crystalline hafnia", "design": {"dopant": "Be", "codopant": "Ce", "share": 25}, "added_cations_1e14_per_cm2": {"Be": 5.44, "Ce": 1.81}, "method": "Learned potentials made this structure. NEP89 quenched the two films, and PET-MAD relaxed them, and then, with every mass set to 25 u, melted the middle of the stack at 5000 K, held it at 3200 K for 4.5 ps, cooled it to 1400 K in 9 ps and then to 100 K, and relaxed it. r²SCAN at 500 eV (PAW, Γ point, dipole correction) then relaxed it for up to 12 steps, towards 0.12 eV/Å. Atoms tagged 0 stayed where the potentials put them, and those tagged 2 moved as one body. The undoped stacks' and crystalline oxides' values were calculated beforehand in the DFT code, with the same PAW files. A threshold shift is the vacuum step of a blank, which is the same stack with a layer of HfO₂, less this stack's.", "check_against_measurements": "This method missed its check: for six elements, differences between mean shifts were 0.32 V off, where 0.25 was allowed and predicting no change gives 0.44. That supports a large change's direction, and not its size. The other quantities are unchecked. No measured shift was compared for Be. No measured shift was compared for Ce.", "limits": "There is no silicon channel, gate metal or fixed charge, and the layer was put at the interface by hand. The potentials have no explicit long-range electrostatics. PET-MAD's energies favour large dipoles more than r²SCAN's do, so it probably exaggerates differences between layers. The slab's free faces can set its gap. The melt's height is fixed by an assumed volume for each oxide, which the added thickness mostly repeats.", "note": "This is one small glass. Its step scatters from glass to glass by 0.6 to 1.2 V, depending on the layer, so only the mean of many is a prediction. A state's shares are as the DFT code divides it among the atoms, and another division would give other shares.", "zero_of_the_shifts": "The blank only adds HfO₂ to HfO₂, which should shift nothing, yet its vacuum step lies 0.26 ± 0.05 V from that of the stack with no layer, for an unknown cause. So the zero of these shifts is unsure by about that much, and those from the blank were mostly more negative than the measured ones. This layer's mean shift is negative from the blank and positive from the stack with no layer, so the calculation doesn't show which way it moves a threshold.", "threshold_shift_of_all_cells_V": {"mean": -0.1, "standard_error": 0.067, "cells": 124, "mean_from_the_stack_with_no_layer": 0.153}, "r2SCAN": {"vacuum_step_hafnia_less_silica_eV": -1.649, "slab_gap_eV": 1.165, "highest_filled_state_shares": {"O": 0.95, "Si": 0.02, "Hf": 0.01, "Be": 0.02, "Ce": 0.0}, "lowest_empty_state_shares": {"O": 0.03, "Si": 0.0, "Hf": 0.0, "Be": 0.0, "Ce": 0.97}, "threshold_shift_V": 1.195, "largest_force_left_eV_per_angstrom": 0.108, "dopants": {"Be": {"effective_coordination_number": 3.36, "oxygen_bond_angstrom": 1.578, "share_of_its_oxygens_on_Si": 0.55, "share_of_its_oxygens_on_Hf": 0.7}, "Ce": {"effective_coordination_number": 4.23, "oxygen_bond_angstrom": 2.149, "share_of_its_oxygens_on_Si": 0.6, "share_of_its_oxygens_on_Hf": 0.5}}, "Si_O_Si_bridges": 37, "oxygens_on_one_Si": 22, "O_O_bonds": 0}, "structure_from_the_learned_potentials": {"cell_angstrom": [10.5, 10.5, 28.0], "elements": "O O Si Si Si O O O Si O O Si O O Si O Si O Si Si O O O O O Si O Si O O O O Si O Si Si O O Si O O O O Si O O O O O O Si O O Si O O O O O O Si O Si O Si Si O O O Si Si O O O O O O O Hf O O Hf O Hf O Hf Hf O Hf O Hf Hf O O Hf O O O Hf O O O O O O Hf O O Hf O O Hf O O Hf O Hf O Hf O Hf Hf Hf O Hf O Hf O O O Hf O O O O O O O O O Hf O O Hf Be O O O O Be O O Be O Be Be Ce Ce O O Be O", "tags": "111000111001100110111010000111100000001000100111101011110011111010111000221111211121221112211211222122211221112111112111122122111212121122111112111111111111111111", "positions_angstrom": [[0.789, 8.113, 11.193], [9.634, 0.611, 10.598], [7.801, 2.853, 12.156], [5.177, 0.056, 6.776], [10.236, 8.836, 7.162], [8.065, 0.122, 8.475], [0.497, 3.985, 14.459], [0.943, 2.334, 9.996], [4.987, 2.007, 17.787], [1.141, 4.42, 7.556], [4.697, 5.555, 5.596], [10.07, 2.747, 13.95], [6.266, 1.351, 17.037], [2.021, 5.082, 5.191], [1.091, 3.98, 5.989], [10.025, 6.071, 11.76], [0.879, 6.472, 10.974], [6.965, 6.523, 6.739], [9.084, 10.011, 9.59], [4.834, 4.475, 9.4], [1.042, 6.215, 9.364], [5.476, 10.496, 8.339], [8.132, 6.807, 9.169], [4.266, 1.364, 6.377], [8.49, 2.088, 6.746], [3.159, 6.142, 5.721], [2.283, 10.496, 5.406], [2.131, 9.036, 11.216], [6.474, 3.727, 12.264], [9.85, 1.65, 15.159], [2.633, 6.214, 14.197], [9.384, 10.019, 6.366], [2.674, 8.983, 5.919], [4.204, 9.258, 6.497], [2.622, 1.268, 6.389], [8.585, 3.684, 6.403], [8.774, 4.814, 7.583], [2.877, 6.382, 7.308], [2.1, 1.217, 9.594], [6.706, 0.15, 6.17], [2.934, 7.616, 5.037], [1.292, 8.655, 6.751], [0.238, 2.065, 12.609], [8.154, 0.487, 6.897], [1.854, 2.555, 5.811], [8.118, 9.105, 10.518], [3.235, 4.599, 9.15], [5.858, 7.923, 9.942], [3.54, 1.64, 10.117], [9.471, 7.399, 6.969], [6.311, 0.033, 16.021], [7.084, 4.106, 5.812], [5.143, 5.364, 10.76], [9.987, 1.653, 16.757], [3.358, 8.452, 10.413], [2.173, 5.842, 11.63], [10.009, 3.853, 5.556], [5.543, 4.683, 7.959], [2.52, 8.979, 12.846], [7.252, 1.33, 11.902], [7.35, 7.636, 10.322], [8.945, 3.063, 10.993], [10.235, 2.046, 11.035], [2.164, 1.002, 7.949], [5.318, 4.838, 12.29], [2.068, 5.464, 8.372], [9.54, 3.051, 17.495], [1.697, 10.446, 10.537], [3.686, 1.87, 16.852], [8.352, 6.4, 7.602], [6.032, 5.204, 6.486], [10.206, 9.215, 8.743], [9.435, 3.246, 21.318], [1.929, 10.107, 20.699], [10.197, 1.645, 19.627], [7.822, 6.793, 14.37], [4.82, 9.856, 15.971], [0.189, 8.444, 18.709], [3.372, 8.507, 21.148], [7.495, 7.139, 11.874], [7.716, 4.43, 19.36], [7.11, 10.014, 12.854], [10.013, 8.59, 22.963], [6.002, 3.703, 20.148], [1.96, 1.512, 22.624], [3.14, 1.47, 20.961], [4.147, 9.682, 13.968], [5.08, 5.656, 19.983], [8.708, 4.963, 17.658], [4.189, 3.289, 21.114], [8.746, 1.328, 21.113], [0.648, 10.332, 18.996], [1.054, 1.818, 17.168], [6.87, 4.663, 21.858], [5.974, 10.325, 20.048], [2.337, 6.759, 17.06], [9.826, 6.94, 21.077], [7.272, 7.653, 22.889], [5.997, 6.527, 21.938], [2.335, 4.248, 16.369], [9.94, 10.082, 20.823], [1.564, 3.462, 20.824], [2.041, 8.558, 22.778], [6.95, 1.888, 20.326], [3.885, 4.244, 12.847], [0.686, 6.833, 22.538], [1.783, 6.722, 20.839], [2.932, 8.603, 15.193], [6.252, 7.492, 18.801], [2.476, 4.875, 19.026], [1.952, 4.938, 22.847], [3.544, 8.626, 17.203], [0.46, 7.354, 14.381], [4.756, 1.286, 19.228], [1.117, 5.683, 15.451], [2.991, 7.966, 19.195], [8.779, 5.15, 21.079], [7.476, 6.597, 17.448], [0.784, 3.202, 18.912], [7.66, 4.446, 16.061], [1.121, 6.728, 18.776], [3.083, 5.083, 21.139], [0.572, 3.295, 22.518], [5.674, 5.926, 13.445], [8.442, 8.45, 21.484], [9.955, 1.33, 22.806], [6.479, 5.868, 15.617], [10.246, 5.016, 19.371], [8.859, 9.261, 13.185], [7.439, 10.243, 21.482], [3.793, 5.151, 17.431], [9.976, 5.121, 22.859], [6.478, 0.507, 14.468], [5.456, 8.298, 20.701], [7.478, 6.84, 20.444], [2.267, 10.118, 17.687], [4.001, 6.674, 22.199], [4.367, 10.431, 21.386], [4.844, 4.528, 15.743], [7.661, 9.175, 19.129], [9.334, 7.358, 13.165], [2.255, 1.709, 19.163], [5.154, 3.586, 18.228], [0.747, 10.18, 22.412], [2.462, 1.193, 17.582], [3.615, 1.147, 14.008], [8.562, 3.148, 13.552], [5.205, 9.207, 18.409], [5.261, 9.936, 11.677], [2.855, 5.492, 12.866], [10.392, 5.954, 17.057], [5.614, 3.092, 9.749], [8.276, 9.729, 17.741], [7.437, 9.536, 16.514], [6.599, 7.158, 13.208], [4.801, 8.665, 10.681], [3.413, 3.013, 14.746], [5.562, 1.082, 10.098], [5.861, 8.532, 13.65], [9.515, 0.26, 17.517], [2.06, 7.816, 14.094], [4.99, 6.826, 17.161]]}, "structure_after_r2SCAN": {"cell_angstrom": [10.5, 10.5, 28.0], "elements": "O O Si Si Si O O O Si O O Si O O Si O Si O Si Si O O O O O Si O Si O O O O Si O Si Si O O Si O O O O Si O O O O O O Si O O Si O O O O O O Si O Si O Si Si O O O Si Si O O O O O O O Hf O O Hf O Hf O Hf Hf O Hf O Hf Hf O O Hf O O O Hf O O O O O O Hf O O Hf O O Hf O O Hf O Hf O Hf O Hf Hf Hf O Hf O Hf O O O Hf O O O O O O O O O Hf O O Hf Be O O O O Be O O Be O Be Be Ce Ce O O Be O", "tags": "111000111001100110111010000111100000001000100111101011110011111010111000221111211121221112211211222122211221112111112111122122111212121122111112111111111111111111", "positions_angstrom": [[0.776, 7.884, 11.304], [9.679, 0.471, 10.661], [7.831, 2.557, 12.085], [5.177, 0.056, 6.776], [10.236, 8.836, 7.162], [8.065, 0.122, 8.475], [0.408, 3.88, 14.396], [0.929, 2.187, 9.913], [5.329, 1.664, 17.567], [1.141, 4.42, 7.556], [4.697, 5.555, 5.596], [10.13, 2.558, 13.874], [6.596, 1.046, 16.778], [2.021, 5.082, 5.191], [1.091, 3.98, 5.989], [9.943, 5.854, 11.652], [0.822, 6.253, 10.924], [6.965, 6.523, 6.739], [9.071, 9.992, 9.573], [4.816, 4.414, 9.36], [1.008, 6.225, 9.312], [5.476, 10.496, 8.339], [8.191, 6.782, 9.167], [4.266, 1.364, 6.377], [8.49, 2.088, 6.746], [3.159, 6.142, 5.721], [2.283, 10.496, 5.406], [2.128, 8.819, 11.164], [6.49, 3.416, 12.162], [10.114, 1.367, 14.996], [2.817, 5.992, 13.973], [9.384, 10.019, 6.366], [2.674, 8.983, 5.919], [4.204, 9.258, 6.497], [2.622, 1.268, 6.389], [8.585, 3.684, 6.403], [8.774, 4.814, 7.583], [2.877, 6.382, 7.308], [2.083, 1.063, 9.588], [6.706, 0.15, 6.17], [2.934, 7.616, 5.037], [1.292, 8.655, 6.751], [0.362, 2.003, 12.517], [8.154, 0.487, 6.897], [1.854, 2.555, 5.811], [8.036, 9.097, 10.454], [3.223, 4.6, 9.155], [5.841, 7.797, 9.811], [3.46, 1.475, 10.27], [9.471, 7.399, 6.969], [6.594, -0.286, 15.774], [7.084, 4.106, 5.812], [5.264, 5.265, 10.715], [10.309, 1.27, 16.58], [3.298, 8.159, 10.32], [2.044, 5.462, 11.532], [10.009, 3.853, 5.556], [5.543, 4.683, 7.959], [2.615, 8.778, 12.758], [7.285, 1.054, 11.767], [7.327, 7.585, 10.248], [8.95, 2.906, 10.94], [10.271, 1.94, 10.992], [2.164, 1.002, 7.949], [5.438, 4.628, 12.196], [2.068, 5.464, 8.372], [9.895, 2.669, 17.335], [1.696, 10.211, 10.437], [4.006, 1.558, 16.65], [8.352, 6.4, 7.602], [6.032, 5.204, 6.486], [10.206, 9.215, 8.743], [9.819, 2.833, 21.098], [2.313, 9.694, 20.48], [10.588, 1.235, 19.424], [8.042, 6.551, 14.241], [5.083, 9.574, 15.799], [0.555, 8.046, 18.522], [3.756, 8.094, 20.928], [7.546, 7.182, 11.812], [8.087, 4.021, 19.146], [7.281, 9.646, 12.615], [10.397, 8.177, 22.743], [6.382, 3.29, 19.937], [2.344, 1.099, 22.404], [3.524, 1.057, 20.742], [4.353, 9.395, 13.785], [5.461, 5.248, 19.801], [9.059, 4.572, 17.458], [4.573, 2.876, 20.894], [9.13, 0.914, 20.894], [1.01, 9.932, 18.777], [1.39, 1.408, 16.958], [7.254, 4.25, 21.639], [6.357, 9.931, 19.823], [2.668, 6.38, 16.856], [10.21, 6.527, 20.857], [7.656, 7.24, 22.669], [6.381, 6.114, 21.718], [2.617, 3.911, 16.056], [10.324, 9.668, 20.603], [1.948, 3.049, 20.605], [2.424, 8.145, 22.558], [7.333, 1.472, 20.093], [3.988, 4.026, 12.672], [1.07, 6.42, 22.318], [2.167, 6.309, 20.619], [3.183, 8.289, 15.041], [6.59, 7.093, 18.605], [2.837, 4.457, 18.785], [2.336, 4.524, 22.627], [3.885, 8.266, 17.0], [0.654, 7.135, 14.288], [5.14, 0.906, 18.995], [1.356, 5.437, 15.27], [3.374, 7.554, 18.984], [9.163, 4.737, 20.859], [7.818, 6.201, 17.263], [1.151, 2.804, 18.709], [8.011, 4.084, 15.858], [1.462, 6.335, 18.59], [3.467, 4.67, 20.919], [0.956, 2.882, 22.299], [5.901, 5.641, 13.366], [8.826, 8.037, 21.264], [10.339, 0.917, 22.586], [6.812, 5.508, 15.475], [10.624, 4.606, 19.18], [9.064, 9.112, 13.102], [7.823, 9.83, 21.262], [4.081, 4.781, 17.184], [10.36, 4.708, 22.639], [6.684, 0.207, 14.227], [5.84, 7.885, 20.481], [7.86, 6.438, 20.222], [2.64, 9.746, 17.503], [4.385, 6.26, 21.98], [4.751, 10.018, 21.166], [5.177, 4.115, 15.538], [8.009, 8.782, 18.879], [9.545, 7.219, 13.082], [2.639, 1.326, 18.943], [5.495, 3.236, 18.023], [1.131, 9.767, 22.192], [2.81, 0.817, 17.382], [3.851, 0.872, 13.786], [8.573, 2.768, 13.498], [5.562, 8.816, 18.197], [5.192, 9.642, 11.637], [2.91, 5.21, 12.672], [10.71, 5.633, 16.923], [5.459, 2.962, 9.663], [8.594, 9.347, 17.484], [7.732, 9.227, 16.261], [6.768, 6.926, 13.165], [4.741, 8.461, 10.572], [3.769, 2.7, 14.557], [5.478, 0.97, 10.165], [6.044, 8.256, 13.591], [9.85, -0.134, 17.314], [2.251, 7.589, 13.955], [5.321, 6.424, 16.951]]}, "run_times": ["melt and quench of 2 cells with the learned potential PET-MAD, 64 runs (162 atoms): 1,854 to 4,591 s each on 4 vCPUs (AMD EPYC, Intel Xeon).", "r²SCAN relaxation, 128 runs (162 atoms): 320 to 6,192 s each on 16 vCPUs (AMD EPYC, Intel Xeon).", "HSE06 single point, 4 runs (162 atoms): 455 to 1,738 s each on 16 vCPUs (AMD EPYC, Intel Xeon)."]}